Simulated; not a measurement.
{"formula": "LaB2O4Cl", "space_group": "P-1", "property": "refractive index and optical absorption", "method": {"name": "r²SCAN by independent particles, moved to HSE06's gap, without excitons, local fields, phonons or spin–orbit coupling", "program": "dft", "known_error": "In our tests on 54 crystals with direct gaps over 1.2 eV, it missed the refractive index measured below the gap by 3% on average, while Abbe numbers were about a quarter too high, and absorption near the edge was often only half the measured."}, "notes": ["r²SCAN misplaces the f levels of La, so the transitions from or to them are unreliable.", "The onsets share the error of HSE06's gap. In our tests on 19 crystals other than halides to which it gave over 6 eV, HSE06 missed the measured gap, mostly an edge of absorption, by 0.65 eV on average, and was usually too narrow.", "The remaining notes are on the crystal's structure and ground state.", "The gap in r²SCAN is typically 20 to 30% too narrow, by our tests."], "structure": {"cell": {"a": 4.238, "b": 6.629, "c": 8.203, "alpha": 82.04, "beta": 89.29, "gamma": 72.12}, "sites": [["La", "2i", 0.2137, 0.0321, 0.2219], ["B", "2i", 0.1662, 0.3502, 0.8539], ["B", "2i", 0.4368, 0.4378, 0.1919], ["O", "2i", 0.0992, 0.4649, 0.1756], ["O", "2i", 0.1617, 0.1547, 0.9201], ["O", "2i", 0.366, 0.7626, 0.7926], ["O", "2i", 0.4773, 0.3752, 0.8199], ["Cl", "2i", 0.1479, 0.2028, 0.543]], "relaxed_in": "r²SCAN", "starting_structure": "a measured one from the Crystallography Open Database"}, "values": {"refractive_index_at_long_wavelengths": 1.75, "electronic_permittivity": 3.05, "refractive_index_at_589_nm": 1.77, "refractive_index_at_589_nm_by_polarisation": {"at 11° from c": 1.74, "at 42° from b": 1.77, "at 25° from a": 1.78}, "birefringence_at_long_wavelengths": 0.044, "birefringence_at_589_nm": 0.044, "abbe_number": 59, "onset_of_direct_absorption_at_1_per_μm_eV": 6.69, "onset_above_band_gap_eV": 0.03, "onset_of_direct_absorption_at_10_per_μm_eV": 7.11, "direct_absorption_at_589_nm_per_μm": 0, "efficiency_of_an_ideal_solar_cell_0.5_μm_thick_by_direct_absorption_percent": 0.0}, "ground_state": {"method": "r²SCAN", "program": "dft", "energy_above_hull_meV_per_atom": 0, "magnetic_order": "none"}, "notes_on_the_results": {"notes": ["Every transition is moved up by 1.68 eV, which makes the least direct gap 6.66 eV, as in HSE06. That is also its band gap.", "The transition across r²SCAN's least direct gap, at Γ, is weak: its Kane energy 2|p|²/m is 0.03 eV, as a mean over polarisations. The first transition at that point whose mean Kane energy is 1 eV or more lies 1.52 eV higher.", "The polarisations' onsets lie close together: their spread, from where one reaches 1 per μm to where all do, is 0.08 eV.", "Up to 14 eV, the mean ε₂, smoothed, has peaks of 1.3 at 7.8 eV and 5.4 at 9.8 eV."]}, "run_times": {"this_property": ["HSE06 single point with band energies (16 atoms, 30 k-points, bands at 7 k-points): 19 s on 16 vCPUs (AMD EPYC).", "r²SCAN single point with independent-particle optics, 2 runs (16 atoms, 96 k-points): 12 s (1 k-point for the optics, 55 empty bands) and 2.4 min (72 empty bands) on 16 vCPUs (AMD EPYC).", "Together these used 46 vCPU-minutes."]}}